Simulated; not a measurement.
{"formula": "CsYbS2", "space_group": "P6_3/mmc", "property": "electronic permittivity and Born charges", "method": {"name": "HSE06 perturbation theory, with the ions held, on the structure from r²SCAN+rVV10, in its magnetic order and averaged over that order's domains", "program": "dft", "known_error": "In our tests of HSE06 on 15 magnetic insulators, beside four in which it gave no value or didn't finish, the electronic permittivity was typically 6% from the measured one, and no crystal's mean error was much over 10%, except in two compounds of Eu, whose values were 20 and 51% too high."}, "notes": ["HSE06, or a U, can also open a gap in a crystal that is really a metal, and an insulator's response then doesn't apply to it.", "The structure's stability wasn't tested in HSE06.", "The remaining notes are on the crystal's structure and ground state.", "r²SCAN binds trivalent Yb too weakly, by about 0.6 eV for each Yb atom beyond its usual error, and divalent YbCl₂ by 0.4, in our tests against measurement. It also puts Yb's filled 4f levels too high, which narrows the gap of a compound of divalent Yb or closes it.", "r²SCAN+rVV10 can give a metal moments that are too large, or that the real one lacks, and can choose the wrong order."], "caution": "Some of these results are doubtful; see the notes after them.", "values": {"electronic_permittivity": null, "refractive_index": null, "principal_refractive_indices": null, "birefringence": null, "reflectance_below_the_gap": null, "electronic_polarisability_Å3_per_formula_unit": null, "electronic_permittivity_tensor": null, "born_charges_e": null}, "structure": {"cell": {"a": 4.035, "c": 15.827}, "sites": [["Cs", "2c", "1/3", "2/3", 0.25], ["Yb", "2a", 0, 0, 0], ["S", "4f", "1/3", "2/3", 0.5895]], "relaxed_in": "r²SCAN+rVV10", "starting_structure": "a calculated one from the Materials Project"}, "ground_state": {"method": "r²SCAN+rVV10", "program": "dft", "energy_above_hull_meV_per_atom": 0, "magnetic_order": "antiferromagnetic"}, "notes_on_the_results": {"notes": ["The numbers that follow are only as calculated, and are too unsure to count as results. The response to a field didn't converge with the k-points of our usual mesh, and a run on a finer one gave no result.", "Electronic permittivity ε∞, with the ions held: 4.69 in the plane of a and b and 4.21 along c, with a mean of 4.53. Well below the gap and above the vibrations, the mean gives a refractive index of 2.128, and the birefringence is 0.114, with the lower index for a field along c.", "Born charges in e, as means over directions: Cs +1.41 (principal values +1.05, +1.05 and +2.11), Yb +3.39 (principal values +1.97, +4.11 and +4.11), S −2.40 (principal values −2.58, −2.58 and −2.04).", "The crystal has no gap in r²SCAN+rVV10, and a separate run found one of 2.30 eV in HSE06. That gap is without spin–orbit coupling, which could narrow or close it.", "Where the gap without exact exchange is narrow or closed, as it is here, HSE06's electronic permittivity can be far off.", "The remaining notes are on the crystal's structure and ground state.", "With an open 4f shell on Yb, the crystal may really have a gap: in our tests r²SCAN left none in NaYbS₂, to which HSE06 gave 2.2 eV."]}, "run_times": {"this_property": ["HSE06 single point (16 atoms, 16 k-points, spin-polarised): 7.1 min on 16 vCPUs (AMD EPYC).", "HSE06 DFPT permittivity and Born charges with their ground state (16 atoms, 16 k-points, spin-polarised): 53 min on 32 vCPUs (Intel Xeon).", "PBEsol+U single point, 4 runs (16 atoms, spin-polarised): from 31 s to 3.5 min (both of those: 12 k-points, light settings) on 4 vCPUs (Intel Xeon), summing to 5.6 min.", "PBEsol+U single point (16 atoms, 216 k-points, spin-polarised): 25 s on 16 vCPUs (AMD EPYC).", "PBEsol+U search for the lowest filling of the orbitals, 2 runs (16 atoms, 8 k-points, spin-polarised, light settings): 2.6 to 7.8 min each on 4 vCPUs (Intel Xeon).", "PBEsol+U single point with band energies (16 atoms, 216 k-points, bands at 127 k-points, spin-polarised): 38 s on 16 vCPUs (AMD EPYC).", "HSE06 DFPT permittivity and Born charges with their ground state, out of memory (16 atoms, 135 k-points, spin-polarised): 1.8 h on 32 vCPUs (Intel Xeon).", "Together these used 89 vCPU-hours."]}}